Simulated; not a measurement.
{"step": "SiF* + H* → HF* + Si*", "face": "CoSi₂(111)", "about": "Part of a network of reactions for the thermal atomic layer deposition of CoSi2 on itself. The slab was cut from the crystal at rev-vdW-DF2's lattice (a = 5.349 Å), and is 10.7 Å thick, with its lowest 50% of atoms held and Si outermost. In rev-vdW-DF2 it had the lowest surface energy of 18 endings of 9 low-index faces that aren't polar, each in its smallest cell, at chemical potentials midway between those of the film's equilibria with its two neighbouring solids. In rev-vdW-DF2's tests of this slab with Cl, CO and an adatom, a finer k-mesh than the energies' moved an energy of adsorption by up to 0.02 eV (1.6%), a wider cell (where the site was the same) by 0.01 eV (1.2%), and more held layers by 0.09 eV (7.5%), where the percentages are of those energies' mean size.", "method": "Plane-wave PAW DFT in our DFT code. rev-vdW-DF2 made the structures and vibrations, from starts that learned potentials proposed, and r²SCAN+rVV10, optB88-vdW and RPBE are single points on those structures. optB88-vdW is close kin to rev-vdW-DF2, so their agreement shows little, and RPBE has no dispersion, so it binds large fragments too weakly. A star marks what is adsorbed. Each fragment is alone in its cell on a clean face, where a film that grows is crowded and rough. Energies are electronic, with no zero-point energy unless they say so. The slab is Co36Si72, with its lowest 54 atoms held, in a cell of 1.12 nm² by 27.5 Å, with a dipole correction. Its k-mesh is 2×2 shifted for structures and 3×3 shifted for energies, which are extrapolated from a Gaussian smearing of 0.2 eV. Each energy had a search for lower electronic states. rev-vdW-DF2's also tested for a magnet, and the other methods have spin only where it found one. Wavenumbers are with the slab held still, so by the reduced mass the stretch of a bond to one of its atoms is too low, by up to about half where that atom is much the lighter. Reactants and products are each at their lowest found, and apart, from runs that aren't among those timed here. Atoms count as bonded within 1.22 times the sum of their covalent radii plus 0.1 Å, and hollows of different stacking aren't told apart.", "search": "The learned potential PET-MAD began 18 scans and 40 guesses with the bonds half made, and refined the lowest, which it also tried at 24 other places. Another learned potential climbed from 32 copies of the lowest tops. DFT tried 3 of the lowest paths, and a lower one may exist. Moves between sites and conformers are taken to be faster than the step. One calculator jumped between all these structures, which is the likely cause of any warning on its trajectory's energy.", "known_errors": ["Against 15 barriers of small molecules on Ru, Rh, Ir and NiAl, derived from measurements (three are those of functionals that match molecular beams, one of them RPBE), the mean absolute error was 0.41 eV (46% of the mean size) in rev-vdW-DF2, 0.50 (55%) in r²SCAN+rVV10, 0.35 (39%) in optB88-vdW and 0.16 (18%) in RPBE. On average rev-vdW-DF2 put the 7 from the gas 0.56 eV (77%) too low, the 5 splittings on the surface 0.29 eV (31%) too low and the 3 recombinations 0.28 eV (22%) too high. In rev-vdW-DF2, 29 differences between them of over 0.2 eV (0.87 on average) were 58% off, and 86% had the right sign. So rev-vdW-DF2 missed our pass mark (0.2 eV and 25%, with differences under 50% off and 85% right in sign). RPBE met it. Trends between faces are barely tested. No measured case had a halogen, a precursor or a large ligand, or was on Mo or a silicide.", "A random 162 steps were searched again on PET-MAD alone, about three times as hard and from another seed. In rev-vdW-DF2 its top was over 0.1 eV lower (about 14% of a typical barrier) in 24, and that much higher in 11. Only 10 of the lower ones were converged saddles that lead to the products, and those were at most 0.5 eV lower.", "As a test of the program alone, VASP made r²SCAN+rVV10 single points on the same structures for 1099 steps of smaller fragments without spin. Its barriers differed from our DFT code's by a mean 0.004 eV (0.6% of their mean size), and by at most 0.03."], "outcome": "The top is a saddle that was converged on DFT's forces, with a negative curvature along its mode. DFT relaxations from its two sides gave the structures before and after it. Those could stop at 0.05 eV/Å, so either may be a shelf and no true minimum.", "top_above_the_reactants_eV": {"rev-vdW-DF2": 2.14, "r²SCAN+rVV10": 2.69, "optB88-vdW": 2.08, "RPBE": 2.32, "range": "0.61 eV, 26% of their mean size (0.61 eV without RPBE)"}, "reaction_energy_eV": {"rev-vdW-DF2": 1.58, "r²SCAN+rVV10": 2.06, "optB88-vdW": 1.55, "RPBE": 1.52, "range": "0.54 eV, 32% of their mean size (0.51 eV without RPBE)", "signs": "agree"}, "rates": {"about": "By transition-state theory, at kT/h over the highest in free energy of the top and the two sides, with no tunnelling, diffusion or count of equivalent paths. Where two fragments meet, a constant is per site, and is to be multiplied by both coverages. The adsorbate's atoms vibrate harmonically on a rigid slab, with imaginary modes and those under 50 cm⁻¹ raised to that, which understates the entropy of what is loosely bound.", "°C": [200, 300, 400], "forward": {"rev-vdW-DF2_zero_point_change_to_the_top_eV": -0.1, "rev-vdW-DF2_prefactor_over_the_top_at_300_°C_per_s": "2.2e+13", "log10_rate_constant_per_s": {"rev-vdW-DF2": [-8.5, -4.6, -1.8], "r²SCAN+rVV10": [-14.3, -9.4, -6.0], "optB88-vdW": [-7.8, -4.1, -1.4], "RPBE": [-10.3, -6.1, -3.2], "range": [6.5, 5.3, 4.6], "range_without_RPBE": [6.5, 5.3, 4.6]}}, "backward": {"rev-vdW-DF2_zero_point_change_to_the_top_eV": -0.12, "rev-vdW-DF2_prefactor_over_the_top_at_300_°C_per_s": "2.7e+11", "log10_rate_constant_per_s": {"rev-vdW-DF2": [6.8, 7.6, 8.2], "r²SCAN+rVV10": [6.0, 6.9, 7.6], "optB88-vdW": [7.1, 7.8, 8.3], "RPBE": [4.2, 5.4, 6.3], "range": [2.9, 2.4, 2.0], "range_without_RPBE": [1.1, 0.9, 0.7]}}}, "in_rev-vdW-DF2": {"apart": {"SiF*": "Si to 3 Co and 4 Si", "H*": "H to 1 Co and 1 Si", "HF*": "no bond to the slab", "Si*": "Si to 3 Co and 4 Si"}, "along_the_path": {"before": {"eV_against_the_top_on_the_structures_mesh": -1.25, "parting_F1–Si2_Å": 1.63, "forming_F1–H3_Å": 2.41, "bonded": "Si to 1 Co and 2 Si; H to 1 Co and 1 Si"}, "top": {"eV_against_the_top_on_the_structures_mesh": 0.0, "parting_F1–Si2_Å": 1.98, "forming_F1–H3_Å": 1.16, "bonded": "Si to 1 Co and 2 Si"}, "after": {"eV_against_the_top_on_the_structures_mesh": -0.5, "parting_F1–Si2_Å": 3.35, "forming_F1–H3_Å": 0.95, "bonded": "Si to 3 Co and 4 Si"}}, "at_the_top": {"bonds_to_the_slab_Å": {"Si2–Si(s)": [2.49, 2.5], "Si2–Co(s)": [2.54]}, "own_bonds_Å": {"F1–Si2": 1.98, "F1–H3": 1.16}, "bader_charge_e": 0.18, "bader_charges_e": {"F1": -0.76, "Si2": 0.58, "H3": 0.36}, "work_function_eV": {"clean": 5.15, "with_it": 5.14}, "d_band_centre_of_the_bonded_atoms_when_clean_eV": -1.26, "largest_move_of_a_slab_atom_Å": 0.13, "wavenumbers_cm-1": "832i 87 102 211 227 253 499 750 869", "structure_Å": "F1 0.00 0.00 2.40; Si2 1.53 0.89 1.53; H3 -0.42 -0.24 1.35; Co(s) 0.27 0.16 -0.55; Si(s) 2.19 -0.99 0.02; Si(s) 0.23 2.40 0.02"}}, "run_times": ["a search for a fragment's poses with the learned potential PET-MAD (110 atoms): 141 s on 16 vCPUs (AMD EPYC).", "a search for a step's saddles with the learned potential PET-MAD (111 atoms): 2,500 s on 16 vCPUs (AMD EPYC).", "rev-vdW-DF2 search for a saddle and its ends in our DFT code, with the learned potential PET-MAD choosing the steps, 2 runs (111 atoms): 525 to 626 s each on 16 vCPUs (AMD EPYC).", "rev-vdW-DF2 relaxation of a slab in our DFT code (108 atoms): 32 s on 16 vCPUs (AMD EPYC).", "rev-vdW-DF2 single point on a slab in our DFT code, with a search for lower electronic states, 3 runs (108 to 111 atoms): 19 to 272 s each on 16 vCPUs (AMD EPYC).", "r²SCAN+rVV10 single point on a slab in our DFT code, with a search for lower electronic states, 2 runs (108 to 111 atoms): 115 to 217 s each on 16 vCPUs (AMD EPYC).", "optB88-vdW single point on a slab in our DFT code, with a search for lower electronic states, 2 runs (108 to 111 atoms): 45 to 47 s each on 16 vCPUs (AMD EPYC).", "RPBE single point on a slab in our DFT code, with a search for lower electronic states, 2 runs (108 to 111 atoms): 34 to 65 s each on 16 vCPUs (AMD EPYC).", "searches for saddles and their ends with a learned potential, and not DFT (111 atoms): 40 s on one shared H100.", "rev-vdW-DF2 force constants of an adsorbate by finite differences in our DFT code (111 atoms): 387 s on 16 vCPUs (AMD EPYC)."]}